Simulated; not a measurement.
{"formula": "MgAl2Te3Se", "space_group": "P1", "property": "refractive index and optical absorption", "method": {"name": "r²SCAN+rVV10 by independent particles, moved to HSE06's gap, without excitons, local fields, phonons or spin–orbit coupling", "program": "dft", "known_error": "In our tests on 54 crystals with direct gaps over 1.2 eV, it missed the refractive index measured below the gap by 3% on average, while Abbe numbers were about a quarter too high, and absorption near the edge was often only half the measured."}, "notes": ["If p, d or f levels of Te form a band edge, spin–orbit coupling mixes them, which can brighten a weak or forbidden transition, though not one that parity forbids, and can shrink the spread between polarisations.", "The onsets share the error of HSE06's gap. In our tests on 150 semiconductors to which it gave 1 to 4 eV, HSE06 missed the measured gap by 0.3 eV on average, and was up to about 1 eV too narrow in ionic ones.", "The remaining notes are on the crystal's structure and ground state.", "The gap in r²SCAN+rVV10 is typically 20 to 30% too narrow, by our tests.", "With spin–orbit coupling a gap in r²SCAN+rVV10 is usually too narrow, so it needn't be nearer the real one than the gap without."], "caution": "Some of these results are doubtful; see the notes after them.", "structure": {"cell": {"a": 6.065, "b": 6.126, "c": 7.12, "alpha": 115.15, "beta": 113.92, "gamma": 90.99}, "sites": [["Mg", "1a", 0, 0, 0], ["Al", "1a", 0.5259, 0.5261, 0.0039], ["Al", "1a", 0.7603, 0.286, 0.5198], ["Te", "1a", 0.1463, 0.1438, 0.7357], ["Te", "1a", 0.4037, 0.8854, 0.2825], ["Te", "1a", 0.9043, 0.4293, 0.2813], ["Se", "1a", 0.6249, 0.6222, 0.7473]], "relaxed_in": "r²SCAN+rVV10", "starting_structure": "a calculated one from the Open Quantum Materials Database"}, "values": {"refractive_index_at_long_wavelengths": 2.49, "electronic_permittivity": 6.19, "refractive_index_at_589_nm": 2.67, "refractive_index_at_589_nm_by_polarisation": {"at 25° from b": 2.65, "at 3° from a": 2.66, "at 56° from c": 2.69}, "birefringence_at_long_wavelengths": 0.025, "birefringence_at_589_nm": 0.041, "abbe_number": 11, "onset_of_direct_absorption_at_1_per_μm_eV": 3.22, "onset_above_band_gap_eV": 0.28, "onset_of_direct_absorption_at_10_per_μm_eV": 3.62, "direct_absorption_at_589_nm_per_μm": 0, "efficiency_of_an_ideal_solar_cell_0.5_μm_thick_by_direct_absorption_percent": 3.1}, "ground_state": {"method": "r²SCAN+rVV10", "program": "dft", "energy_above_hull_meV_per_atom": 10, "magnetic_order": "none"}, "notes_on_the_results": {"notes": ["Every transition is moved up by 0.38 eV, which makes the least direct gap 2.97 eV, as in HSE06. The band gap in HSE06 is 2.94 eV, and without phonons nothing is absorbed between the two.", "The transition across r²SCAN+rVV10's least direct gap, at Γ, is weak: its Kane energy 2|p|²/m is 0.92 eV, as a mean over polarisations. That is summed over the 2 transitions within about 0.03 eV of the lowest. The first transition at that point whose mean Kane energy is 1 eV or more lies 0.34 eV higher.", "Some polarisation reaches 1 per μm at 3.09 eV, and at 3.38 eV all of them do, a spread of 0.29 eV. The first polarisation lies at 41° from c and the last at 43° from b, 88° apart.", "Up to 10 eV, the mean ε₂, smoothed, has a peak of 14 at 5.5 eV.", "Sunlight (AM1.5G) offers 2.2 mA/cm² above the band gap of 2.94 eV, of which a film 500 nm thick on a mirror, with no reflection at its front, absorbs 1.3. With only the radiative loss of a perfect absorber with that gap, a film's efficiency would be 3.1%.", "Spin–orbit coupling, which is left out, narrows the least direct gap by 0.25 eV, and may move the onsets by as much. The Abbe number would be lower, with the edge so near to blue light."]}, "run_times": {"this_property": ["HSE06 single point with band energies (7 atoms, 48 k-points, bands at 8 k-points): 29 s on 16 vCPUs (AMD EPYC).", "r²SCAN+rVV10 single point with independent-particle optics, 2 runs (7 atoms, 100 k-points): 59 s (1 k-point for the optics, 17 empty bands) and 7.6 min (38 empty bands) on 4 vCPUs (AMD EPYC).", "Together these used 42 vCPU-minutes."]}}